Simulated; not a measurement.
{"formula": "NpHCl5", "space_group": "C2/c", "property": "Bader charges", "method": {"name": "r²SCAN+rVV10, with Bader's analysis of the density", "program": "our DFT code", "known_error": "In our tests on over 100 crystals, our DFT code's and VASP's mean charges of an element differed by 0.01 e in the median, and by about 0.3 e at most, in perchlorates, where our DFT code's match a calculation with all the electrons."}, "notes": ["Sites are numbered by element in the order of the structure's list, and are given only where an element's atoms differ by 0.05 e or more.", "A Bader charge is not an oxidation state: in a salt it's usually smaller, and in an alloy it also counts how the atoms share the space.", "Our own script averages the atoms' charges, and gives any maximum of the density on a bond between two like atoms of a non-metal or metalloid to those atoms.", "The values leave out spin–orbit coupling.", "The remaining notes are on the crystal's structure and ground state.", "A partly filled 5f shell has several states in r²SCAN, and a calculation can end in one that is up to 0.1 eV per atom above the lowest, with another gap and another ranking of the magnetic orders.", "The ground state's moments on neptunium are the spins alone, without the orbital moments that spin–orbit coupling brings. The real moments on neptunium, and their order, may be quite different, or they may vanish.", "r²SCAN puts the filled 5f levels of neptunium too high and the empty ones too low, so the real gap may be much wider than r²SCAN's, as it was by 1.5 to 2 eV in our tests of three dioxides.", "r²SCAN+rVV10 can choose the wrong magnetic order, or give one to a crystal that really has none."], "caution": "The crystal's structure or ground state is in some doubt; see the notes after the results.", "structure": {"cell": {"a": 6.809, "b": 12.428, "c": 9.005, "beta": 107.03}, "sites": [["Np", "4c", 0.25, 0.25, 0], ["H", "4e", 0, 0.147, 0.25], ["Cl", "4e", 0, 0.6501, 0.25], ["Cl", "8f", 0.0559, 0.1427, 0.4303], ["Cl", "8f", 0.2065, 0.4024, 0.1672]], "relaxed_in": "r²SCAN+rVV10", "starting_structure": "a calculated one from the Alexandria database"}, "values": {"mean_charges_e": {"Np": 2.31, "H": 0.43, "Cl": -0.55}, "charges_of_unlike_sites_e": {"Cl1": -0.63, "Cl2": -0.52, "Cl3": -0.54}, "mean_basin_volumes_Å3": {"Np": 18.7, "H": 2.6, "Cl": 32.0}}, "ground_state": {"method": "r²SCAN+rVV10", "program": "our DFT code", "energy_above_hull_meV_per_atom": 56, "magnetic_order": "ferromagnetic", "kind_of_order_is_decided_in_this_method": false}, "notes_on_the_results": {"notes": ["The remaining notes are on the crystal's structure and ground state.", "The magnetic order is undecided, since the lowest states are too close to rank with confidence."]}, "run_times": {"this_property": ["Our DFT code, r²SCAN+rVV10 single point with Bader charges (14 atoms, 192 k-points, spin-polarised): 7.3 min on 16 vCPUs (Intel Xeon)."]}}